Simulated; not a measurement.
{"material": "YGe on 6H-SiC(0001)", "family": "contacts to silicon carbide", "design": {"semiconductor": "6H-SiC", "face": "(0001)", "contact": "YGe"}, "name": "YGe on 6H-SiC(0001)", "semiconductor": "6H-SiC", "semiconductor_face": "(0001)", "contact": "YGe", "contact_structure": "CrB type", "contact_space_group": "Cmcm", "spin": "none, so any magnetic order is left out", "terminating_element": null, "segregated_element": null, "method": "Periodic cells of alternating semiconductor and contact, each with two interfaces and its own orientation of the contact, which takes the strain. The learned potential PET-MAD chose each cell's endings and arrangement. Our DFT code then relaxed all but the semiconductor's middle in r²SCAN (PAW, 480 eV). A barrier joins r²SCAN's Fermi level to the bulk's HSE06 band edges through the electrostatic potential in that middle, with spin–orbit coupling in the valence edge. It is the named face's, and the interface energy is the mean of that face's and the opposite one's. The interface energy is against the bulk semiconductor and the strained contact, whose strain energy is the learned potential's, at the chemical potentials given, which are in the middle of any range that is left free, and against the pure element for any added atoms. That with no reservoir has each cell at the potentials that favour it least, of those that the two crystals allow. A relaxation has settled once its forces are under 0.12 eV/Å and the next step promises under 0.03 eV, or once they are under 0.35 eV/Å and two steps have gained under 0.03 eV.", "check_against_measurements": {"summary": "This method failed its comparison with measurements on such contacts. Against 8 published barriers of cleanly laid or reacted contacts on bare 6H-SiC, it was 0.39 eV off (root mean square), and 0.18 eV too high on average. Seven more, on oxygen-covered 3C-SiC, were 0.71 eV too low. Over all 15, the difference between two contacts was 0.51 eV off, which is worse than the 0.41 eV of predicting none, and had the right sign in only 12 of 23 pairs that differ by 0.2 eV or more. Most compounds, and interface energies, are unchecked. The calculated gaps are 0.11 to 0.14 eV under the measured ones in Hara's thesis (Kyoto University). So these values are this method's, and aren't known to be a real contact's.", "properties": {}}, "notes": ["on this polar face the barrier is rough, as the potential's slope in the semiconductor's middle is followed in a straight line to the face", "every interface is clean and at 0 K; the search lets the outer 3 to 4 Å of each crystal mix, which for a reactive metal can take up most or all of the contact, as that may be only 11 Å thick", "the search is short and can miss the lowest arrangement, and the barriers have no image lowering or band bending", "the k-mesh is shifted to leave out the zone's centre, so states at a band's very edge aren't sampled; a negative barrier means that the Fermi level lies in the band, and its size is rough", "VASP supplied the band edges' small steps from the k-mesh to the true extrema, and the spin–orbit shift", "the search could add or remove outer atoms, so the element that meets the contact needn't be the one that usually ends this face"], "electron_barrier_eV": 0.98, "hole_barrier_eV": 1.93, "hse06_band_gap_eV": 2.91, "interface_energy_J_per_m2": 1.69, "interface_energy_with_no_reservoir_J_per_m2": 2.17, "values_are": "means over the cells", "cells_without_a_result": 0, "barrier_standard_error_eV": 0.16, "barrier_standard_error_is": "from the 0.27 eV by which such a contact's cells usually scatter", "chemical_potentials_against_the_elements_eV": {"Si": -0.36, "C": -0.36, "Y": -1.0, "Ge": -1.0}, "cells": [{"contact_face": "(001)", "contact_strains_percent": [-0.6, -4.3], "area_angstrom2": 65.6, "formula": "C72Ge22Si74Y25", "electron_barrier_eV": 0.78, "hole_barrier_eV": 2.13, "interface_energy_J_per_m2": 1.8, "rough_electron_barrier_at_the_opposite_face_eV": 1.57, "k_mesh": [4, 4, 1], "largest_force_eV_per_angstrom": 0.046, "relaxation_settled": true, "thickest_mixed_layer_angstrom": 0.1, "contact_atoms": 47, "contact_atoms_over_3.6_angstrom_from_the_semiconductors": 33, "structure_from_the_learned_potential": {"lattice_angstrom": [[-1.538, 7.993, 0.0], [-7.692, -2.664, 0.0], [-4.004, 2.305, 39.86]], "species": ["Y", "Y", "Y", "Ge", "Ge", "Ge", "Ge", "Ge", "Y", "Y", "Y", "Y", "C", "C", "C", "C", "C", "C", "C", "C", "Si", "Si", "Si", "Si", "Si", "Si", "Si", "Si", "C", "C", "C", "C", "C", "C", "C", "C", "Si", "Si", "Si", "Si", "Si", "Si", "Si", "Si", "C", "C", "C", "C", "C", "C", "C", "C", "Si", "Si", "Si", "Si", "Si", "Si", "Si", "Si", "C", "C", "C", "C", "C", "C", "C", "C", "Si", "Si", "Si", "Si", "Si", "Si", "Si", "Si", "C", "C", "C", "C", "C", "C", "C", "C", "Si", "Si", "Si", "Si", "Si", "Si", "Si", "Si", "C", "C", "C", "C", "C", "C", "C", "C", "Si", "Si", "Si", "Si", "Si", "Si", "Si", "Si", "C", "C", "C", "C", "C", "C", "C", "C", "Si", "Si", "Si", "Si", "Si", "Si", "Si", "Si", "C", "C", "C", "C", "C", "C", "C", "C", "Si", "Si", "Si", "Si", "Si", "Si", "Si", "Si", "C", "C", "C", "C", "C", "C", "C", "C", "Si", "Si", "Si", "Si", "Si", "Si", "Si", "Si", "Si", "Y", "Y", "Ge", "Y", "Si", "Ge", "Ge", "Ge", "Ge", "Y", "Y", "Y", "Y", "Y", "Y", "Ge", "Ge", "Ge", "Ge", "Ge", "Ge", "Y", "Y", "Y", "Y", "Y", "Y", "Ge", "Ge", "Ge", "Ge", "Ge", "Ge", "Y", "Y", "Y"], "cartesian_positions_angstrom": [[-7.014, -0.676, -14.72], [-2.925, 6.409, -14.718], [-4.984, 2.875, -14.666], [-3.916, -0.145, -14.515], [-1.836, 3.459, -14.514], [-7.576, 4.372, -14.365], [-5.438, 0.566, -12.554], [-3.21, 4.42, -12.552], [-2.713, 1.562, -12.516], [-7.847, 2.244, -12.336], [-5.867, 5.67, -12.335], [-9.164, 5.292, -11.956], [-3.061, 3.561, -10.454], [-4.616, 0.864, -10.454], [-1.528, 0.88, -10.428], [-6.179, 3.565, -10.434], [-1.507, 6.221, -10.375], [-6.142, -1.809, -10.374], [-7.694, 0.919, -10.356], [-4.644, 6.201, -10.356], [-6.15, 1.806, -9.809], [-4.642, 4.418, -9.808], [-3.127, 7.061, -9.773], [-7.681, -0.825, -9.773], [-3.062, 1.764, -9.774], [-1.536, 4.452, -9.755], [-4.626, -0.901, -9.753], [-7.65, 4.413, -9.695], [-3.087, 1.78, -7.89], [-6.146, 1.778, -7.886], [-4.615, 4.43, -7.885], [-3.075, 7.105, -7.872], [-7.692, -0.892, -7.873], [-4.62, -0.882, -7.859], [-1.548, 4.439, -7.86], [-7.688, 4.437, -7.824], [-4.626, 2.668, -7.244], [-3.077, -0.006, -7.243], [-3.086, 5.326, -7.241], [-1.536, 2.665, -7.244], [-6.157, 0.006, -7.24], [-7.694, -2.665, -7.237], [-7.689, 2.655, -7.236], [-6.145, 5.328, -7.235], [-6.157, 0.001, -5.344], [-7.692, 2.658, -5.342], [-3.077, 0.003, -5.349], [-4.615, 2.663, -5.347], [-6.15, 5.33, -5.342], [-0.003, 0.0, -5.342], [-1.543, 2.661, -5.349], [-3.08, 5.329, -5.345], [-7.694, -0.889, -4.722], [-1.541, 4.44, -4.723], [-4.616, -0.887, -4.723], [-6.153, 1.775, -4.72], [-7.692, 4.44, -4.724], [-3.078, 7.105, -4.722], [-3.079, 1.776, -4.722], [-4.614, 4.44, -4.72], [-7.692, -0.888, -2.831], [-1.538, 4.441, -2.831], [-4.615, -0.888, -2.831], [-6.153, 1.776, -2.831], [-7.692, 4.441, -2.831], [-3.077, 7.105, -2.831], [-3.077, 1.776, -2.831], [-4.615, 4.441, -2.831], [-1.538, 0.888, -2.204], [-3.077, 3.553, -2.204], [-6.153, -1.776, -2.204], [-7.692, 0.888, -2.204], [-1.538, 6.217, -2.204], [-4.615, 6.217, -2.204], [-4.615, 0.888, -2.204], [-6.153, 3.553, -2.204], [-1.538, 0.888, -0.317], [-3.077, 3.553, -0.317], [-6.153, -1.776, -0.317], [-7.692, 0.888, -0.317], [-1.538, 6.217, -0.317], [-4.615, 6.217, -0.317], [-4.615, 0.888, -0.317], [-6.153, 3.553, -0.317], [-6.153, 0.0, 0.314], [-7.692, 2.664, 0.314], [-3.077, 0.0, 0.314], [-4.615, 2.664, 0.314], [-6.153, 5.329, 0.314], [0.0, 0.0, 0.314], [-1.538, 2.664, 0.314], [-3.077, 5.329, 0.314], [-6.153, 0.0, 2.206], [-7.692, 2.664, 2.206], [-3.077, 0.0, 2.206], [-4.615, 2.664, 2.206], [-6.153, 5.329, 2.206], [0.0, 0.0, 2.206], [-1.538, 2.664, 2.206], [-3.077, 5.329, 2.206], [-1.538, 0.888, 2.831], [-3.077, 3.553, 2.831], [-6.153, -1.776, 2.831], [-7.692, 0.888, 2.831], [-1.538, 6.217, 2.831], [-4.615, 6.217, 2.831], [-4.615, 0.888, 2.831], [-6.153, 3.553, 2.831], [-1.53, 0.884, 4.735], [-3.079, 3.545, 4.718], [-6.152, -1.768, 4.725], [-7.694, 0.884, 4.727], [-1.545, 6.214, 4.725], [-4.613, 6.222, 4.727], [-4.609, 0.895, 4.717], [-6.157, 3.556, 4.722], [-7.688, -0.888, 5.367], [-1.549, 4.433, 5.339], [-4.612, -0.873, 5.34], [-6.151, 1.773, 5.332], [-7.702, 4.447, 5.332], [-3.075, 7.104, 5.367], [-3.067, 1.771, 5.351], [-4.611, 4.441, 5.332], [-7.708, 4.452, 7.22], [-4.608, 4.444, 7.22], [-6.15, 1.771, 7.22], [-4.612, -0.86, 7.233], [-1.559, 4.428, 7.232], [-3.062, 1.769, 7.253], [-3.073, 7.105, 7.288], [-7.688, -0.886, 7.288], [-6.154, 5.348, 7.787], [-7.704, 2.658, 7.786], [-4.606, 2.662, 7.829], [-3.08, 5.322, 7.888], [-6.146, 0.009, 7.892], [-1.538, 2.665, 7.903], [-3.076, 0.001, 7.905], [-9.232, 5.334, 7.916], [-6.154, 5.36, 9.64], [-7.715, 2.652, 9.639], [-4.606, 2.661, 9.708], [-1.532, 2.667, 9.837], [-3.077, -0.008, 9.838], [-3.085, 5.314, 9.842], [-6.142, 0.014, 9.847], [-9.219, 5.323, 9.878], [-7.618, 4.4, 10.262], [-4.7, 4.421, 10.315], [-6.177, 1.86, 10.32], [-1.499, 4.464, 10.399], [-4.614, -0.935, 10.418], [-3.097, 1.787, 10.459], [-7.684, -0.857, 10.527], [-3.101, 7.083, 10.528], [-6.47, 3.767, 12.227], [-9.188, 5.294, 12.823], [-5.748, 0.85, 12.942], [-8.394, 2.195, 12.918], [-3.626, 4.579, 12.957], [-6.141, 6.154, 12.922], [-2.691, 1.554, 12.933], [-6.142, -1.219, 14.913], [-4.138, 2.39, 14.943], [-2.045, 5.942, 14.965], [-3.054, -0.56, 15.016], [-1.044, 2.904, 15.027], [-6.663, 3.842, 15.069], [-9.182, 5.306, 17.032], [-5.61, 0.853, 17.019], [-3.555, 4.419, 17.029], [-2.517, 1.443, 17.092], [-8.159, 2.309, 17.078], [-6.086, 5.899, 17.087], [-4.042, 2.322, 19.045], [-1.979, 5.874, 19.049], [-6.08, -1.232, 19.05], [-6.593, 3.797, 19.088], [-3.0, -0.643, 19.098], [-0.951, 2.907, 19.096], [-9.121, 5.26, 21.116], [-5.542, 0.815, 21.116], [-3.484, 4.379, 21.115], [-2.46, 1.412, 21.157], [-8.095, 2.286, 21.179], [-6.033, 5.855, 21.184], [-3.982, 2.291, 23.074], [-1.924, 5.844, 23.113], [-6.029, -1.27, 23.115], [-6.511, 3.748, 23.221], [-2.907, -0.649, 23.235], [-0.898, 2.829, 23.234]]}, "structure_relaxed_in_r2scan": {"lattice_angstrom": [[-1.538, 7.993, 0.0], [-7.692, -2.664, 0.0], [-4.069, 2.348, 39.791]], "species": ["Y", "Y", "Y", "Ge", "Ge", "Ge", "Ge", "Ge", "Y", "Y", "Y", "Y", "C", "C", "C", "C", "C", "C", "C", "C", "Si", "Si", "Si", "Si", "Si", "Si", "Si", "Si", "C", "C", "C", "C", "C", "C", "C", "C", "Si", "Si", "Si", "Si", "Si", "Si", "Si", "Si", "C", "C", "C", "C", "C", "C", "C", "C", "Si", "Si", "Si", "Si", "Si", "Si", "Si", "Si", "C", "C", "C", "C", "C", "C", "C", "C", "Si", "Si", "Si", "Si", "Si", "Si", "Si", "Si", "C", "C", "C", "C", "C", "C", "C", "C", "Si", "Si", "Si", "Si", "Si", "Si", "Si", "Si", "C", "C", "C", "C", "C", "C", "C", "C", "Si", "Si", "Si", "Si", "Si", "Si", "Si", "Si", "C", "C", "C", "C", "C", "C", "C", "C", "Si", "Si", "Si", "Si", "Si", "Si", "Si", "Si", "C", "C", "C", "C", "C", "C", "C", "C", "Si", "Si", "Si", "Si", "Si", "Si", "Si", "Si", "C", "C", "C", "C", "C", "C", "C", "C", "Si", "Si", "Si", "Si", "Si", "Si", "Si", "Si", "Si", "Y", "Y", "Ge", "Y", "Si", "Ge", "Ge", "Ge", "Ge", "Y", "Y", "Y", "Y", "Y", "Y", "Ge", "Ge", "Ge", "Ge", "Ge", "Ge", "Y", "Y", "Y", "Y", "Y", "Y", "Ge", "Ge", "Ge", "Ge", "Ge", "Ge", "Y", "Y", "Y"], "cartesian_positions_angstrom": [[-6.921, -0.685, -14.716], [-2.869, 6.334, -14.715], [-4.944, 2.851, -14.662], [-3.784, -0.187, -14.45], [-1.733, 3.365, -14.451], [-7.598, 4.384, -14.432], [-5.424, 0.557, -12.522], [-3.197, 4.413, -12.522], [-2.74, 1.578, -12.478], [-7.848, 2.256, -12.305], [-5.878, 5.664, -12.304], [-9.192, 5.309, -11.949], [-3.063, 3.58, -10.474], [-4.632, 0.862, -10.474], [-1.534, 0.885, -10.41], [-6.188, 3.572, -10.453], [-1.505, 6.224, -10.372], [-6.143, -1.809, -10.371], [-7.696, 0.918, -10.346], [-4.643, 6.206, -10.346], [-6.156, 1.81, -9.809], [-4.646, 4.426, -9.809], [-3.125, 7.065, -9.767], [-7.681, -0.826, -9.767], [-3.075, 1.775, -9.77], [-1.536, 4.45, -9.75], [-4.622, -0.895, -9.75], [-7.657, 4.42, -9.697], [-3.092, 1.785, -7.891], [-6.145, 1.783, -7.885], [-4.617, 4.43, -7.885], [-3.077, 7.107, -7.868], [-7.693, -0.889, -7.868], [-4.625, -0.876, -7.858], [-1.554, 4.443, -7.858], [-7.69, 4.439, -7.823], [-4.628, 2.672, -7.242], [-3.079, -0.003, -7.247], [-3.088, 5.329, -7.242], [-1.538, 2.668, -7.247], [-6.159, 0.009, -7.242], [-7.694, -2.663, -7.236], [-7.691, 2.66, -7.237], [-6.149, 5.33, -7.237], [-6.158, 0.002, -5.342], [-7.692, 2.659, -5.34], [-3.078, 0.006, -5.349], [-4.616, 2.665, -5.344], [-6.149, 5.332, -5.34], [-0.003, 0.002, -5.339], [-1.545, 2.662, -5.349], [-3.081, 5.331, -5.343], [-7.695, -0.888, -4.722], [-1.542, 4.44, -4.723], [-4.616, -0.885, -4.723], [-6.154, 1.776, -4.72], [-7.692, 4.441, -4.724], [-3.078, 7.108, -4.722], [-3.08, 1.778, -4.721], [-4.615, 4.442, -4.72], [-7.692, -0.888, -2.831], [-1.538, 4.441, -2.831], [-4.615, -0.888, -2.831], [-6.153, 1.776, -2.831], [-7.692, 4.441, -2.831], [-3.077, 7.105, -2.831], [-3.077, 1.776, -2.831], [-4.615, 4.441, -2.831], [-1.538, 0.888, -2.204], [-3.077, 3.553, -2.204], [-6.153, -1.776, -2.204], [-7.692, 0.888, -2.204], [-1.538, 6.217, -2.204], [-4.615, 6.217, -2.204], [-4.615, 0.888, -2.204], [-6.153, 3.553, -2.204], [-1.538, 0.888, -0.317], [-3.077, 3.553, -0.317], [-6.153, -1.776, -0.317], [-7.692, 0.888, -0.317], [-1.538, 6.217, -0.317], [-4.615, 6.217, -0.317], [-4.615, 0.888, -0.317], [-6.153, 3.553, -0.317], [-6.153, 0.0, 0.314], [-7.692, 2.664, 0.314], [-3.077, 0.0, 0.314], [-4.615, 2.664, 0.314], [-6.153, 5.329, 0.314], [0.0, 0.0, 0.314], [-1.538, 2.664, 0.314], [-3.077, 5.329, 0.314], [-6.153, 0.0, 2.206], [-7.692, 2.664, 2.206], [-3.077, 0.0, 2.206], [-4.615, 2.664, 2.206], [-6.153, 5.329, 2.206], [0.0, 0.0, 2.206], [-1.538, 2.664, 2.206], [-3.077, 5.329, 2.206], [-1.538, 0.888, 2.831], [-3.077, 3.553, 2.831], [-6.153, -1.776, 2.831], [-7.692, 0.888, 2.831], [-1.538, 6.217, 2.831], [-4.615, 6.217, 2.831], [-4.615, 0.888, 2.831], [-6.153, 3.553, 2.831], [-1.532, 0.884, 4.734], [-3.079, 3.545, 4.718], [-6.155, -1.768, 4.724], [-7.694, 0.884, 4.727], [-1.546, 6.214, 4.724], [-4.613, 6.222, 4.727], [-4.61, 0.894, 4.717], [-6.158, 3.555, 4.722], [-7.69, -0.888, 5.367], [-1.549, 4.433, 5.34], [-4.614, -0.875, 5.341], [-6.152, 1.773, 5.336], [-7.704, 4.448, 5.334], [-3.076, 7.105, 5.368], [-3.068, 1.771, 5.355], [-4.612, 4.441, 5.335], [-7.71, 4.452, 7.216], [-4.612, 4.442, 7.22], [-6.152, 1.772, 7.222], [-4.613, -0.867, 7.228], [-1.556, 4.428, 7.227], [-3.063, 1.768, 7.258], [-3.077, 7.104, 7.286], [-7.69, -0.888, 7.287], [-6.158, 5.345, 7.794], [-7.707, 2.661, 7.792], [-4.608, 2.66, 7.841], [-3.08, 5.32, 7.887], [-6.146, 0.006, 7.892], [-1.537, 2.668, 7.911], [-3.082, -0.004, 7.914], [-9.234, 5.33, 7.929], [-6.168, 5.36, 9.639], [-7.726, 2.661, 9.637], [-4.612, 2.664, 9.718], [-1.541, 2.677, 9.845], [-3.093, -0.007, 9.849], [-3.094, 5.314, 9.826], [-6.147, 0.02, 9.832], [-9.227, 5.326, 9.889], [-7.626, 4.403, 10.282], [-4.711, 4.428, 10.33], [-6.19, 1.866, 10.33], [-1.508, 4.475, 10.394], [-4.63, -0.939, 10.419], [-3.101, 1.789, 10.466], [-7.682, -0.84, 10.549], [-3.117, 7.07, 10.55], [-6.45, 3.749, 12.264], [-9.177, 5.291, 12.801], [-5.73, 0.853, 12.92], [-8.377, 2.218, 12.909], [-3.622, 4.559, 12.941], [-6.16, 6.117, 12.913], [-2.688, 1.546, 12.926], [-6.197, -1.199, 14.877], [-4.138, 2.39, 14.959], [-2.09, 5.981, 14.924], [-3.086, -0.559, 14.976], [-1.059, 2.928, 14.988], [-6.695, 3.865, 15.054], [-9.17, 5.296, 17.011], [-5.602, 0.836, 16.996], [-3.533, 4.425, 17.004], [-2.511, 1.441, 17.05], [-8.114, 2.286, 17.074], [-6.04, 5.877, 17.083], [-4.03, 2.32, 19.03], [-1.977, 5.877, 19.024], [-6.083, -1.228, 19.023], [-6.577, 3.792, 19.055], [-2.992, -0.654, 19.065], [-0.934, 2.912, 19.062], [-9.088, 5.243, 21.072], [-5.499, 0.797, 21.101], [-3.444, 4.357, 21.099], [-2.384, 1.373, 21.091], [-8.036, 2.268, 21.138], [-5.986, 5.818, 21.14], [-3.966, 2.285, 23.071], [-1.927, 5.861, 23.067], [-6.041, -1.27, 23.069], [-6.503, 3.749, 23.191], [-2.907, -0.68, 23.179], [-0.868, 2.851, 23.179]]}}, {"contact_face": "(111)", "contact_strains_percent": [5.6, -4.2], "area_angstrom2": 65.6, "formula": "C72Ge17Si75Y20", "electron_barrier_eV": 1.09, "hole_barrier_eV": 1.82, "interface_energy_J_per_m2": 1.62, "rough_electron_barrier_at_the_opposite_face_eV": 2.0, "k_mesh": [4, 4, 1], "largest_force_eV_per_angstrom": 0.067, "relaxation_settled": true, "thickest_mixed_layer_angstrom": 0.1, "contact_atoms": 37, "contact_atoms_over_3.6_angstrom_from_the_semiconductors": 21, "structure_from_the_learned_potential": {"lattice_angstrom": [[-6.153, 0.0, 0.0], [3.077, -10.658, 0.0], [-0.945, 4.13, 37.017]], "species": ["Y", "Y", "Ge", "Ge", "Ge", "Ge", "Y", "Y", "Y", "Ge", "Si", "Y", "C", "C", "C", "C", "C", "C", "C", "C", "Si", "Si", "Si", "Si", "Si", "Si", "Si", "Si", "C", "C", "C", "C", "C", "C", "C", "C", "Si", "Si", "Si", "Si", "Si", "Si", "Si", "Si", "C", "C", "C", "C", "C", "C", "C", "C", "Si", "Si", "Si", "Si", "Si", "Si", "Si", "Si", "C", "C", "C", "C", "C", "C", "C", "C", "Si", "Si", "Si", "Si", "Si", "Si", "Si", "Si", "C", "C", "C", "C", "C", "C", "C", "C", "Si", "Si", "Si", "Si", "Si", "Si", "Si", "Si", "C", "C", "C", "C", "C", "C", "C", "C", "Si", "Si", "Si", "Si", "Si", "Si", "Si", "Si", "C", "C", "C", "C", "C", "C", "C", "C", "Si", "Si", "Si", "Si", "Si", "Si", "Si", "Si", "C", "C", "C", "C", "C", "C", "C", "C", "Si", "Si", "Si", "Si", "Si", "Si", "Si", "Si", "C", "C", "C", "C", "C", "C", "C", "C", "Si", "Si", "Si", "Si", "Si", "Si", "Si", "Si", "Si", "Si", "Y", "Y", "Y", "Y", "Ge", "Ge", "Ge", "Ge", "Y", "Y", "Y", "Y", "Ge", "Ge", "Ge", "Ge", "Y", "Y", "Y", "Y", "Ge", "Ge", "Ge", "Ge", "Y", "Y"], "cartesian_positions_angstrom": [[-1.926, -3.853, -15.089], [-0.519, -9.216, -15.094], [2.487, -9.719, -15.097], [1.159, -4.379, -15.023], [-5.39, -0.314, -13.413], [-3.628, -5.604, -13.226], [-0.498, -6.292, -12.724], [-1.935, -0.959, -12.545], [2.185, -8.37, -12.302], [-1.023, -9.25, -12.282], [-1.953, -3.944, -12.26], [-4.876, -2.967, -12.248], [0.048, -7.12, -10.453], [-3.105, -1.774, -10.442], [-0.043, -1.808, -10.432], [-1.601, -4.459, -10.419], [1.598, -9.803, -10.395], [-3.071, -7.147, -10.384], [-1.464, -9.724, -10.351], [-4.687, -4.408, -10.343], [1.551, -6.193, -9.836], [-4.63, -0.884, -9.842], [-1.547, -6.281, -9.817], [-3.142, -3.541, -9.771], [0.087, -8.862, -9.753], [-1.535, -0.906, -9.751], [-0.058, -3.557, -9.73], [-3.027, -8.895, -9.703], [-4.629, -0.884, -7.902], [-1.525, -6.217, -7.896], [1.546, -6.22, -7.888], [-3.089, -3.55, -7.867], [0.024, -8.875, -7.858], [-1.552, -0.896, -7.855], [-0.032, -3.552, -7.845], [-3.061, -8.89, -7.828], [-3.077, -5.334, -7.26], [-4.631, -2.659, -7.252], [0.009, -5.337, -7.252], [-0.012, -10.657, -7.25], [-1.518, -7.987, -7.239], [1.552, -7.981, -7.234], [-0.003, -0.013, -7.235], [-1.56, -2.667, -7.224], [-1.533, -7.99, -5.342], [-3.074, -5.331, -5.352], [-4.621, -2.663, -5.349], [1.542, -7.991, -5.337], [0.001, -5.332, -5.347], [-1.546, -2.664, -5.332], [-3.083, -0.0, -5.346], [-0.003, -0.004, -5.339], [-3.074, -8.881, -4.724], [1.541, -6.216, -4.724], [-0.003, -3.555, -4.726], [0.003, -8.881, -4.724], [-1.536, -6.215, -4.724], [-3.082, -3.555, -4.726], [-4.618, -0.89, -4.722], [-1.544, -0.888, -4.721], [-3.077, -8.882, -2.831], [1.538, -6.217, -2.831], [0.0, -3.553, -2.831], [0.0, -8.882, -2.831], [-1.538, -6.217, -2.831], [-3.077, -3.553, -2.831], [-4.615, -0.888, -2.831], [-1.538, -0.888, -2.831], [1.538, -9.77, -2.204], [0.0, -7.105, -2.204], [-1.538, -4.441, -2.204], [-1.538, -9.77, -2.204], [-3.077, -7.105, -2.204], [-4.615, -4.441, -2.204], [0.0, -1.776, -2.204], [-3.077, -1.776, -2.204], [1.538, -9.77, -0.317], [0.0, -7.105, -0.317], [-1.538, -4.441, -0.317], [-1.538, -9.77, -0.317], [-3.077, -7.105, -0.317], [-4.615, -4.441, -0.317], [0.0, -1.776, -0.317], [-3.077, -1.776, -0.317], [-1.538, -7.993, 0.314], [-3.077, -5.329, 0.314], [-4.615, -2.664, 0.314], [1.538, -7.993, 0.314], [0.0, -5.329, 0.314], [-1.538, -2.664, 0.314], [-3.077, 0.0, 0.314], [0.0, 0.0, 0.314], [-1.538, -7.993, 2.206], [-3.077, -5.329, 2.206], [-4.615, -2.664, 2.206], [1.538, -7.993, 2.206], [0.0, -5.329, 2.206], [-1.538, -2.664, 2.206], [-3.077, 0.0, 2.206], [0.0, 0.0, 2.206], [1.538, -9.77, 2.831], [0.0, -7.105, 2.831], [-1.538, -4.441, 2.831], [-1.538, -9.77, 2.831], [-3.077, -7.105, 2.831], [-4.615, -4.441, 2.831], [0.0, -1.776, 2.831], [-3.077, -1.776, 2.831], [1.541, -9.77, 4.724], [-0.003, -7.11, 4.721], [-1.538, -4.44, 4.72], [-1.535, -9.766, 4.724], [-3.082, -7.1, 4.724], [-4.62, -4.44, 4.722], [0.004, -1.775, 4.728], [-3.073, -1.774, 4.716], [-3.076, -8.876, 5.344], [1.526, -6.216, 5.348], [-0.004, -3.554, 5.354], [0.005, -8.885, 5.353], [-1.537, -6.216, 5.344], [-3.078, -3.55, 5.338], [-4.605, -0.885, 5.344], [-1.539, -0.889, 5.35], [-3.083, -3.552, 7.221], [-1.539, -6.216, 7.235], [-4.592, -0.884, 7.235], [-3.07, -8.876, 7.234], [-1.537, -0.889, 7.246], [1.513, -6.216, 7.242], [-0.012, -3.553, 7.253], [0.015, -8.886, 7.257], [-3.093, -5.333, 7.829], [-6.137, -0.005, 7.839], [-1.528, -7.992, 7.857], [-4.618, -2.661, 7.852], [-1.555, -2.666, 7.875], [1.552, -7.985, 7.875], [-3.06, 0.0, 7.9], [-0.02, -5.322, 7.904], [-3.115, -5.349, 9.686], [-6.11, -0.021, 9.704], [-4.622, -2.66, 9.737], [-1.513, -7.999, 9.756], [-1.588, -2.668, 9.786], [1.585, -7.983, 9.8], [-0.047, -5.314, 9.862], [0.043, -10.649, 9.865], [-3.131, -3.607, 10.373], [0.034, -8.831, 10.402], [-3.02, -8.93, 10.376], [-1.639, -6.247, 10.404], [-1.442, -0.91, 10.431], [-0.017, -3.477, 10.432], [-4.605, -0.903, 10.444], [1.537, -6.188, 10.446], [-3.698, -4.269, 12.608], [-2.603, -9.582, 12.646], [0.355, -10.428, 12.77], [-0.67, -4.977, 12.808], [0.467, -1.828, 13.215], [-4.008, -7.155, 13.256], [-0.944, -7.789, 13.468], [-2.423, -2.488, 13.697], [0.437, -9.029, 15.419], [-0.989, -3.69, 15.488], [-4.099, -4.235, 15.513], [-2.622, -9.577, 15.512], [-2.602, -1.123, 16.27], [-1.074, -6.476, 16.218], [-4.194, -7.014, 16.269], [-5.707, -1.675, 16.318], [-2.746, -8.321, 18.19], [-4.26, -2.986, 18.219], [-1.195, -3.536, 18.441], [0.331, -8.871, 18.402], [-5.867, -0.431, 19.016], [-4.36, -5.762, 18.965], [-1.281, -6.315, 19.19], [-2.778, -0.977, 19.23], [0.134, -7.607, 21.115], [-1.312, -2.283, 21.156], [-4.453, -2.825, 21.169], [-2.959, -8.174, 21.11]]}, "structure_relaxed_in_r2scan": {"lattice_angstrom": [[-6.153, 0.0, 0.0], [3.077, -10.658, 0.0], [-1.157, 4.096, 36.959]], "species": ["Y", "Y", "Ge", "Ge", "Ge", "Ge", "Y", "Y", "Y", "Ge", "Si", "Y", "C", "C", "C", "C", "C", "C", "C", "C", "Si", "Si", "Si", "Si", "Si", "Si", "Si", "Si", "C", "C", "C", "C", "C", "C", "C", "C", "Si", "Si", "Si", "Si", "Si", "Si", "Si", "Si", "C", "C", "C", "C", "C", "C", "C", "C", "Si", "Si", "Si", "Si", "Si", "Si", "Si", "Si", "C", "C", "C", "C", "C", "C", "C", "C", "Si", "Si", "Si", "Si", "Si", "Si", "Si", "Si", "C", "C", "C", "C", "C", "C", "C", "C", "Si", "Si", "Si", "Si", "Si", "Si", "Si", "Si", "C", "C", "C", "C", "C", "C", "C", "C", "Si", "Si", "Si", "Si", "Si", "Si", "Si", "Si", "C", "C", "C", "C", "C", "C", "C", "C", "Si", "Si", "Si", "Si", "Si", "Si", "Si", "Si", "C", "C", "C", "C", "C", "C", "C", "C", "Si", "Si", "Si", "Si", "Si", "Si", "Si", "Si", "C", "C", "C", "C", "C", "C", "C", "C", "Si", "Si", "Si", "Si", "Si", "Si", "Si", "Si", "Si", "Si", "Y", "Y", "Y", "Y", "Ge", "Ge", "Ge", "Ge", "Y", "Y", "Y", "Y", "Ge", "Ge", "Ge", "Ge", "Y", "Y", "Y", "Y", "Ge", "Ge", "Ge", "Ge", "Y", "Y"], "cartesian_positions_angstrom": [[-1.823, -3.834, -15.041], [-0.463, -9.211, -15.073], [2.506, -9.668, -15.128], [1.227, -4.302, -14.984], [-5.43, -0.28, -13.445], [-3.58, -5.562, -13.209], [-0.466, -6.267, -12.691], [-1.895, -0.92, -12.494], [2.179, -8.371, -12.296], [-1.012, -9.258, -12.284], [-1.908, -3.909, -12.248], [-4.827, -2.906, -12.196], [0.045, -7.131, -10.446], [-3.111, -1.79, -10.44], [-0.053, -1.804, -10.431], [-1.606, -4.458, -10.421], [1.593, -9.816, -10.397], [-3.072, -7.15, -10.395], [-1.463, -9.734, -10.361], [-4.693, -4.427, -10.346], [1.55, -6.211, -9.825], [-4.635, -0.884, -9.833], [-1.549, -6.283, -9.815], [-3.14, -3.554, -9.753], [0.08, -8.874, -9.749], [-1.539, -0.913, -9.729], [-0.067, -3.561, -9.738], [-3.027, -8.903, -9.714], [-4.632, -0.885, -7.901], [-1.531, -6.218, -7.901], [1.542, -6.221, -7.888], [-3.096, -3.554, -7.863], [0.021, -8.879, -7.857], [-1.555, -0.899, -7.851], [-0.038, -3.556, -7.852], [-3.063, -8.89, -7.841], [-3.081, -5.338, -7.258], [-4.638, -2.66, -7.253], [0.004, -5.338, -7.253], [-0.015, -10.657, -7.247], [-1.521, -7.988, -7.243], [1.549, -7.984, -7.236], [-0.006, -0.009, -7.237], [-1.563, -2.669, -7.223], [-1.535, -7.989, -5.345], [-3.075, -5.329, -5.352], [-4.624, -2.661, -5.35], [1.542, -7.991, -5.34], [-0.0, -5.33, -5.348], [-1.549, -2.663, -5.334], [-3.086, 0.0, -5.346], [-0.006, -0.002, -5.341], [-3.075, -8.881, -4.724], [1.54, -6.216, -4.725], [-0.006, -3.555, -4.725], [0.001, -8.881, -4.724], [-1.538, -6.216, -4.724], [-3.085, -3.555, -4.725], [-4.621, -0.889, -4.722], [-1.546, -0.888, -4.721], [-3.077, -8.882, -2.831], [1.538, -6.217, -2.831], [0.0, -3.553, -2.831], [0.0, -8.882, -2.831], [-1.538, -6.217, -2.831], [-3.077, -3.553, -2.831], [-4.615, -0.888, -2.831], [-1.538, -0.888, -2.831], [1.538, -9.77, -2.204], [0.0, -7.105, -2.204], [-1.538, -4.441, -2.204], [-1.538, -9.77, -2.204], [-3.077, -7.105, -2.204], [-4.615, -4.441, -2.204], [0.0, -1.776, -2.204], [-3.077, -1.776, -2.204], [1.538, -9.77, -0.317], [0.0, -7.105, -0.317], [-1.538, -4.441, -0.317], [-1.538, -9.77, -0.317], [-3.077, -7.105, -0.317], [-4.615, -4.441, -0.317], [0.0, -1.776, -0.317], [-3.077, -1.776, -0.317], [-1.538, -7.993, 0.314], [-3.077, -5.329, 0.314], [-4.615, -2.664, 0.314], [1.538, -7.993, 0.314], [0.0, -5.329, 0.314], [-1.538, -2.664, 0.314], [-3.077, 0.0, 0.314], [0.0, 0.0, 0.314], [-1.538, -7.993, 2.206], [-3.077, -5.329, 2.206], [-4.615, -2.664, 2.206], [1.538, -7.993, 2.206], [0.0, -5.329, 2.206], [-1.538, -2.664, 2.206], [-3.077, 0.0, 2.206], [0.0, 0.0, 2.206], [1.538, -9.77, 2.831], [0.0, -7.105, 2.831], [-1.538, -4.441, 2.831], [-1.538, -9.77, 2.831], [-3.077, -7.105, 2.831], [-4.615, -4.441, 2.831], [0.0, -1.776, 2.831], [-3.077, -1.776, 2.831], [1.542, -9.769, 4.726], [-0.001, -7.109, 4.724], [-1.536, -4.441, 4.717], [-1.534, -9.765, 4.727], [-3.08, -7.1, 4.728], [-4.617, -4.441, 4.723], [0.005, -1.775, 4.734], [-3.071, -1.775, 4.716], [-3.076, -8.875, 5.348], [1.527, -6.215, 5.353], [-0.002, -3.555, 5.355], [0.007, -8.882, 5.355], [-1.535, -6.213, 5.346], [-3.074, -3.551, 5.336], [-4.601, -0.883, 5.348], [-1.538, -0.887, 5.353], [-3.075, -3.553, 7.212], [-1.538, -6.212, 7.237], [-4.586, -0.882, 7.24], [-3.071, -8.876, 7.242], [-1.532, -0.886, 7.253], [1.515, -6.214, 7.254], [-0.005, -3.552, 7.251], [0.015, -8.883, 7.264], [-3.089, -5.326, 7.841], [-6.129, -0.006, 7.852], [-1.531, -7.984, 7.855], [-4.607, -2.664, 7.85], [-1.549, -2.669, 7.877], [1.554, -7.982, 7.887], [-3.055, 0.003, 7.911], [-0.019, -5.316, 7.914], [-3.108, -5.333, 9.698], [-6.095, -0.021, 9.713], [-4.594, -2.662, 9.713], [-1.526, -7.986, 9.747], [-1.565, -2.673, 9.777], [1.582, -7.984, 9.83], [-0.04, -5.312, 9.874], [0.052, -10.645, 9.889], [-3.115, -3.591, 10.376], [0.009, -8.822, 10.349], [-3.008, -8.937, 10.388], [-1.636, -6.24, 10.421], [-1.42, -0.925, 10.439], [0.019, -3.456, 10.45], [-4.594, -0.928, 10.472], [1.544, -6.175, 10.476], [-3.625, -4.248, 12.642], [-2.561, -9.57, 12.65], [0.333, -10.468, 12.701], [-0.576, -4.968, 12.787], [0.507, -1.827, 13.178], [-3.918, -7.124, 13.231], [-0.859, -7.789, 13.368], [-2.311, -2.5, 13.667], [0.463, -9.067, 15.345], [-0.924, -3.701, 15.486], [-4.043, -4.211, 15.494], [-2.59, -9.564, 15.466], [-2.579, -1.13, 16.241], [-1.039, -6.481, 16.16], [-4.181, -6.985, 16.213], [-5.697, -1.655, 16.266], [-2.804, -8.349, 18.126], [-4.29, -3.005, 18.194], [-1.242, -3.517, 18.415], [0.26, -8.863, 18.329], [-5.907, -0.444, 18.982], [-4.427, -5.781, 18.906], [-1.361, -6.302, 19.127], [-2.836, -0.943, 19.189], [-0.003, -7.62, 21.052], [-1.421, -2.339, 21.146], [-4.574, -2.818, 21.12], [-3.079, -8.176, 21.035]]}}, {"contact_face": "(111)", "contact_strains_percent": [6.7, -5.2], "area_angstrom2": 65.6, "formula": "C72Ge17Si75Y20", "electron_barrier_eV": 1.06, "hole_barrier_eV": 1.85, "interface_energy_J_per_m2": 1.64, "rough_electron_barrier_at_the_opposite_face_eV": 1.89, "k_mesh": [4, 4, 1], "largest_force_eV_per_angstrom": 0.099, "relaxation_settled": true, "thickest_mixed_layer_angstrom": 0.1, "contact_atoms": 37, "contact_atoms_over_3.6_angstrom_from_the_semiconductors": 21, "structure_from_the_learned_potential": {"lattice_angstrom": [[-6.153, 0.0, 0.0], [3.077, -10.658, 0.0], [-0.586, 1.163, 36.878]], "species": ["Y", "Y", "Ge", "Ge", "Ge", "Ge", "Y", "Y", "Y", "Y", "Si", "Si", "C", "C", "C", "C", "C", "C", "C", "C", "Si", "Si", "Si", "Si", "Si", "Si", "Si", "Si", "C", "C", "C", "C", "C", "C", "C", "C", "Si", "Si", "Si", "Si", "Si", "Si", "Si", "Si", "C", "C", "C", "C", "C", "C", "C", "C", "Si", "Si", "Si", "Si", "Si", "Si", "Si", "Si", "C", "C", "C", "C", "C", "C", "C", "C", "Si", "Si", "Si", "Si", "Si", "Si", "Si", "Si", "C", "C", "C", "C", "C", "C", "C", "C", "Si", "Si", "Si", "Si", "Si", "Si", "Si", "Si", "C", "C", "C", "C", "C", "C", "C", "C", "Si", "Si", "Si", "Si", "Si", "Si", "Si", "Si", "C", "C", "C", "C", "C", "C", "C", "C", "Si", "Si", "Si", "Si", "Si", "Si", "Si", "Si", "C", "C", "C", "C", "C", "C", "C", "C", "Si", "Si", "Si", "Si", "Si", "Si", "Si", "Si", "C", "C", "C", "C", "C", "C", "C", "C", "Si", "Si", "Si", "Si", "Si", "Si", "Si", "Si", "Ge", "Si", "Y", "Y", "Y", "Ge", "Y", "Ge", "Ge", "Y", "Ge", "Y", "Y", "Y", "Ge", "Ge", "Ge", "Ge", "Y", "Y", "Y", "Y", "Ge", "Ge", "Ge", "Ge", "Y", "Y"], "cartesian_positions_angstrom": [[-0.769, -9.001, -15.125], [0.86, -3.667, -15.094], [-3.837, -1.205, -15.067], [0.697, -6.533, -15.007], [-3.698, -5.567, -13.408], [-2.409, -0.135, -13.205], [-2.018, -2.931, -12.456], [-5.132, -1.122, -12.429], [-0.954, -6.242, -12.429], [1.958, -8.265, -12.394], [-1.103, -9.203, -12.272], [-4.966, -4.015, -12.196], [-1.479, -9.788, -10.434], [-3.116, -1.808, -10.436], [-3.034, -7.134, -10.427], [-1.591, -4.46, -10.43], [1.598, -9.726, -10.397], [0.026, -7.101, -10.395], [-0.049, -1.793, -10.392], [-4.689, -4.416, -10.356], [-1.565, -0.852, -9.856], [1.558, -6.226, -9.823], [0.073, -8.864, -9.781], [-3.032, -8.887, -9.752], [-3.121, -3.562, -9.761], [-0.086, -3.544, -9.752], [-4.604, -0.941, -9.732], [-1.556, -6.225, -9.733], [-1.557, -0.885, -7.901], [1.553, -6.214, -7.892], [0.009, -8.882, -7.871], [-4.625, -0.885, -7.858], [-3.052, -8.886, -7.857], [-0.023, -3.554, -7.858], [-3.09, -3.557, -7.86], [-1.532, -6.22, -7.848], [1.551, -7.99, -7.253], [-0.022, -0.005, -7.248], [0.004, -10.655, -7.245], [-1.555, -2.653, -7.246], [0.012, -5.332, -7.244], [-4.631, -2.672, -7.239], [-3.078, -5.331, -7.236], [-1.522, -7.999, -7.23], [-1.534, -7.994, -5.336], [-3.076, -5.329, -5.34], [-4.621, -2.665, -5.343], [1.542, -7.992, -5.35], [0.004, -5.33, -5.344], [-1.545, -2.661, -5.345], [-3.08, -0.0, -5.345], [-0.006, -0.003, -5.347], [-3.076, -8.883, -4.726], [1.54, -6.218, -4.723], [-0.005, -3.552, -4.725], [0.004, -8.882, -4.724], [-1.536, -6.216, -4.723], [-3.079, -3.551, -4.724], [-4.619, -0.888, -4.725], [-1.543, -0.888, -4.722], [-3.077, -8.882, -2.831], [1.538, -6.217, -2.831], [0.0, -3.553, -2.831], [0.0, -8.882, -2.831], [-1.538, -6.217, -2.831], [-3.077, -3.553, -2.831], [-4.615, -0.888, -2.831], [-1.538, -0.888, -2.831], [1.538, -9.77, -2.204], [0.0, -7.105, -2.204], [-1.538, -4.441, -2.204], [-1.538, -9.77, -2.204], [-3.077, -7.105, -2.204], [-4.615, -4.441, -2.204], [0.0, -1.776, -2.204], [-3.077, -1.776, -2.204], [1.538, -9.77, -0.317], [0.0, -7.105, -0.317], [-1.538, -4.441, -0.317], [-1.538, -9.77, -0.317], [-3.077, -7.105, -0.317], [-4.615, -4.441, -0.317], [0.0, -1.776, -0.317], [-3.077, -1.776, -0.317], [-1.538, -7.993, 0.314], [-3.077, -5.329, 0.314], [-4.615, -2.664, 0.314], [1.538, -7.993, 0.314], [0.0, -5.329, 0.314], [-1.538, -2.664, 0.314], [-3.077, 0.0, 0.314], [0.0, 0.0, 0.314], [-1.538, -7.993, 2.206], [-3.077, -5.329, 2.206], [-4.615, -2.664, 2.206], [1.538, -7.993, 2.206], [0.0, -5.329, 2.206], [-1.538, -2.664, 2.206], [-3.077, 0.0, 2.206], [0.0, 0.0, 2.206], [1.538, -9.77, 2.831], [0.0, -7.105, 2.831], [-1.538, -4.441, 2.831], [-1.538, -9.77, 2.831], [-3.077, -7.105, 2.831], [-4.615, -4.441, 2.831], [0.0, -1.776, 2.831], [-3.077, -1.776, 2.831], [1.54, -9.764, 4.732], [-0.003, -7.108, 4.728], [-1.543, -4.44, 4.725], [-1.533, -9.769, 4.732], [-3.076, -7.107, 4.714], [-4.62, -4.442, 4.72], [0.002, -1.769, 4.722], [-3.075, -1.777, 4.718], [-3.07, -8.874, 5.351], [1.542, -6.224, 5.335], [-0.003, -3.545, 5.335], [0.002, -8.881, 5.367], [-1.546, -6.221, 5.342], [-3.086, -3.552, 5.342], [-4.606, -0.889, 5.349], [-1.542, -0.885, 5.344], [1.547, -6.23, 7.22], [-0.01, -3.543, 7.223], [-1.541, -0.886, 7.235], [-1.554, -6.22, 7.237], [-4.597, -0.892, 7.248], [-3.059, -8.867, 7.251], [-3.1, -3.549, 7.239], [0.008, -8.881, 7.286], [0.004, -5.336, 7.789], [-6.142, 0.001, 7.826], [-1.56, -2.664, 7.844], [-3.096, -5.319, 7.861], [-4.634, -2.661, 7.878], [1.556, -7.992, 7.898], [-3.065, -0.006, 7.906], [-1.525, -7.983, 7.907], [0.013, -5.357, 9.635], [-6.13, -0.003, 9.674], [-1.585, -2.676, 9.744], [-3.124, -5.295, 9.775], [1.579, -7.997, 9.82], [-4.676, -2.664, 9.828], [-3.05, -0.019, 9.862], [-1.508, -7.966, 9.885], [-0.083, -3.637, 10.29], [-1.542, -6.108, 10.311], [-1.449, -0.911, 10.415], [-3.048, -8.937, 10.406], [1.492, -6.213, 10.447], [-4.648, -0.863, 10.443], [-3.123, -3.522, 10.459], [0.07, -8.89, 10.495], [-0.924, -4.729, 12.5], [-2.862, -9.864, 12.602], [-1.151, -7.577, 12.831], [0.192, -2.069, 12.859], [-2.789, -0.042, 13.051], [-2.852, -2.953, 12.994], [-4.23, -5.391, 13.327], [1.859, -8.181, 13.67], [-2.617, -7.162, 15.407], [-1.225, -4.637, 15.442], [-1.011, -1.818, 15.463], [-2.711, -10.013, 15.52], [-4.174, -2.559, 16.019], [0.354, -7.885, 16.18], [-2.813, -0.067, 16.252], [-4.402, -5.381, 16.285], [1.947, -9.793, 18.173], [-2.652, -4.461, 18.091], [-2.818, -7.3, 18.352], [-1.264, -1.976, 18.342], [-1.199, -10.535, 18.901], [0.313, -5.198, 18.9], [0.185, -8.041, 19.14], [-4.423, -2.71, 19.083], [1.81, -7.098, 20.951], [-2.703, -1.791, 20.996], [-2.83, -4.626, 21.018], [1.732, -9.945, 21.176]]}, "structure_relaxed_in_r2scan": {"lattice_angstrom": [[-6.153, 0.0, 0.0], [3.077, -10.658, 0.0], [-0.654, 1.133, 36.861]], "species": ["Y", "Y", "Ge", "Ge", "Ge", "Ge", "Y", "Y", "Y", "Y", "Si", "Si", "C", "C", "C", "C", "C", "C", "C", "C", "Si", "Si", "Si", "Si", "Si", "Si", "Si", "Si", "C", "C", "C", "C", "C", "C", "C", "C", "Si", "Si", "Si", "Si", "Si", "Si", "Si", "Si", "C", "C", "C", "C", "C", "C", "C", "C", "Si", "Si", "Si", "Si", "Si", "Si", "Si", "Si", "C", "C", "C", "C", "C", "C", "C", "C", "Si", "Si", "Si", "Si", "Si", "Si", "Si", "Si", "C", "C", "C", "C", "C", "C", "C", "C", "Si", "Si", "Si", "Si", "Si", "Si", "Si", "Si", "C", "C", "C", "C", "C", "C", "C", "C", "Si", "Si", "Si", "Si", "Si", "Si", "Si", "Si", "C", "C", "C", "C", "C", "C", "C", "C", "Si", "Si", "Si", "Si", "Si", "Si", "Si", "Si", "C", "C", "C", "C", "C", "C", "C", "C", "Si", "Si", "Si", "Si", "Si", "Si", "Si", "Si", "C", "C", "C", "C", "C", "C", "C", "C", "Si", "Si", "Si", "Si", "Si", "Si", "Si", "Si", "Ge", "Si", "Y", "Y", "Y", "Ge", "Y", "Ge", "Ge", "Y", "Ge", "Y", "Y", "Y", "Ge", "Ge", "Ge", "Ge", "Y", "Y", "Y", "Y", "Ge", "Ge", "Ge", "Ge", "Y", "Y"], "cartesian_positions_angstrom": [[-0.728, -8.95, -15.08], [0.923, -3.599, -15.086], [-3.751, -1.169, -15.053], [0.646, -6.468, -15.014], [-3.686, -5.573, -13.468], [-2.386, -0.115, -13.19], [-1.98, -2.886, -12.409], [-5.067, -1.135, -12.399], [-0.971, -6.209, -12.383], [1.961, -8.235, -12.359], [-1.182, -9.177, -12.282], [-4.95, -4.03, -12.212], [-1.491, -9.792, -10.451], [-3.126, -1.818, -10.429], [-3.033, -7.133, -10.425], [-1.585, -4.472, -10.433], [1.576, -9.733, -10.405], [0.026, -7.119, -10.397], [-0.061, -1.804, -10.399], [-4.684, -4.422, -10.37], [-1.571, -0.859, -9.849], [1.557, -6.227, -9.824], [0.056, -8.878, -9.769], [-3.041, -8.891, -9.756], [-3.119, -3.572, -9.759], [-0.079, -3.55, -9.748], [-4.616, -0.945, -9.727], [-1.562, -6.23, -9.715], [-1.559, -0.887, -7.902], [1.55, -6.216, -7.895], [0.002, -8.887, -7.871], [-4.628, -0.887, -7.863], [-3.058, -8.892, -7.865], [-0.023, -3.559, -7.858], [-3.092, -3.562, -7.866], [-1.533, -6.224, -7.846], [1.546, -7.992, -7.256], [-0.024, -0.007, -7.249], [0.002, -10.658, -7.245], [-1.556, -2.656, -7.248], [0.01, -5.332, -7.243], [-4.632, -2.675, -7.242], [-3.08, -5.332, -7.237], [-1.528, -8.003, -7.231], [-1.536, -7.994, -5.339], [-3.076, -5.33, -5.341], [-4.62, -2.663, -5.346], [1.541, -7.992, -5.352], [0.004, -5.33, -5.344], [-1.546, -2.661, -5.346], [-3.082, -0.0, -5.345], [-0.007, -0.003, -5.349], [-3.077, -8.884, -4.725], [1.54, -6.219, -4.722], [-0.005, -3.552, -4.725], [0.002, -8.883, -4.724], [-1.536, -6.218, -4.722], [-3.08, -3.552, -4.724], [-4.62, -0.888, -4.724], [-1.544, -0.889, -4.722], [-3.077, -8.882, -2.831], [1.538, -6.217, -2.831], [0.0, -3.553, -2.831], [0.0, -8.882, -2.831], [-1.538, -6.217, -2.831], [-3.077, -3.553, -2.831], [-4.615, -0.888, -2.831], [-1.538, -0.888, -2.831], [1.538, -9.77, -2.204], [0.0, -7.105, -2.204], [-1.538, -4.441, -2.204], [-1.538, -9.77, -2.204], [-3.077, -7.105, -2.204], [-4.615, -4.441, -2.204], [0.0, -1.776, -2.204], [-3.077, -1.776, -2.204], [1.538, -9.77, -0.317], [0.0, -7.105, -0.317], [-1.538, -4.441, -0.317], [-1.538, -9.77, -0.317], [-3.077, -7.105, -0.317], [-4.615, -4.441, -0.317], [0.0, -1.776, -0.317], [-3.077, -1.776, -0.317], [-1.538, -7.993, 0.314], [-3.077, -5.329, 0.314], [-4.615, -2.664, 0.314], [1.538, -7.993, 0.314], [0.0, -5.329, 0.314], [-1.538, -2.664, 0.314], [-3.077, 0.0, 0.314], [0.0, 0.0, 0.314], [-1.538, -7.993, 2.206], [-3.077, -5.329, 2.206], [-4.615, -2.664, 2.206], [1.538, -7.993, 2.206], [0.0, -5.329, 2.206], [-1.538, -2.664, 2.206], [-3.077, 0.0, 2.206], [0.0, 0.0, 2.206], [1.538, -9.77, 2.831], [0.0, -7.105, 2.831], [-1.538, -4.441, 2.831], [-1.538, -9.77, 2.831], [-3.077, -7.105, 2.831], [-4.615, -4.441, 2.831], [0.0, -1.776, 2.831], [-3.077, -1.776, 2.831], [1.541, -9.768, 4.734], [-0.001, -7.113, 4.728], [-1.542, -4.446, 4.725], [-1.534, -9.773, 4.732], [-3.076, -7.111, 4.714], [-4.619, -4.448, 4.719], [0.003, -1.775, 4.721], [-3.075, -1.781, 4.717], [-3.069, -8.877, 5.356], [1.542, -6.228, 5.339], [-0.002, -3.55, 5.336], [0.001, -8.885, 5.37], [-1.544, -6.227, 5.343], [-3.085, -3.556, 5.341], [-4.605, -0.894, 5.35], [-1.54, -0.89, 5.344], [1.544, -6.237, 7.223], [-0.009, -3.552, 7.221], [-1.536, -0.893, 7.23], [-1.55, -6.228, 7.236], [-4.599, -0.899, 7.244], [-3.06, -8.877, 7.257], [-3.096, -3.557, 7.233], [0.008, -8.888, 7.287], [0.006, -5.343, 7.806], [-6.14, -0.01, 7.844], [-1.557, -2.669, 7.847], [-3.096, -5.328, 7.861], [-4.633, -2.669, 7.878], [1.554, -8.0, 7.912], [-3.061, -0.016, 7.906], [-1.525, -7.989, 7.91], [0.006, -5.36, 9.651], [-6.124, -0.013, 9.692], [-1.58, -2.686, 9.731], [-3.121, -5.309, 9.767], [1.572, -8.006, 9.822], [-4.665, -2.676, 9.817], [-3.041, -0.035, 9.836], [-1.514, -7.974, 9.893], [-0.076, -3.634, 10.306], [-1.55, -6.114, 10.308], [-1.451, -0.932, 10.446], [-3.061, -8.947, 10.415], [1.493, -6.22, 10.494], [-4.626, -0.874, 10.462], [-3.117, -3.538, 10.431], [0.066, -8.917, 10.512], [-0.89, -4.659, 12.557], [-2.836, -9.822, 12.639], [-1.133, -7.554, 12.806], [0.247, -2.002, 12.859], [-2.764, -0.02, 13.098], [-2.82, -2.936, 12.965], [-4.238, -5.368, 13.348], [1.895, -8.164, 13.682], [-2.604, -7.135, 15.405], [-1.214, -4.63, 15.443], [-1.02, -1.794, 15.429], [-2.706, -9.995, 15.513], [-4.19, -2.564, 16.006], [0.366, -7.886, 16.172], [-2.834, -0.074, 16.231], [-4.428, -5.378, 16.307], [1.911, -9.745, 18.185], [-2.662, -4.428, 18.061], [-2.825, -7.26, 18.366], [-1.268, -1.926, 18.327], [-1.221, -10.523, 18.896], [0.265, -5.181, 18.891], [0.144, -8.025, 19.147], [-4.467, -2.687, 19.073], [1.751, -7.043, 20.958], [-2.656, -1.735, 21.047], [-2.854, -4.566, 20.955], [1.748, -9.863, 21.205]]}}], "notes_on_the_results": {"notes": ["the search could add or remove atoms at the chemical potentials given, as if from a reservoir, and the interface energy includes what that gained; had the two crystals been their only source, with pure elements left over, the same cells would give 2.17 J/m², or less if those elements reacted in turn"]}, "run_times": ["structure search with the learned potential PET-MAD, 3 runs (184 to 193 atoms): 578 to 720 s each on 16 vCPUs (AMD EPYC, Intel Xeon).", "r²SCAN relaxation in our DFT code, 3 runs (184 to 193 atoms): 116 to 517 s each on 16 vCPUs (Intel Xeon).", "r²SCAN single point in our DFT code (193 atoms): 1,483 s on 16 vCPUs (Intel Xeon).", "r²SCAN single point in our DFT code, 2 runs (184 atoms): 173 to 189 s each on 16 vCPUs (Intel Xeon)."]}